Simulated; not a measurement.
{"formula": "FeRh5Pd2", "space_group": "I4/mmm", "property": "magnetic ground state among collinear orders", "method": {"name": "r²SCAN", "program": "dft", "known_error": "On metals of V to Ni other than oxides and halides in our tests, it told rightly whether a magnet has a net moment or is an antiferromagnet in 82 of 96, made strong magnets' net moments 14% too large on average, and gave moments to 13 of 22 that have no magnetic order. Its competing phases and elements may have used any of our builds. Put on one zero, their energies agreed within 0.13 meV per atom in nine of ten, but about one magnetic run in fifty ended in another state."}, "notes": ["The moments are spins alone, and a site's is that within a sphere whose radius is about 0.4 of its atom's shortest bond.", "A label such as Rh1 counts that element's sites, in the structure's order.", "Moments that are too large can reverse the polarisation's sign, as they do in iron.", "r²SCAN puts the magnetic metals Cr, Fe and Co too low in energy beside many of their compounds, so one that has been made can seem unstable, most of all where that element is among its competing phases.", "In our tests r²SCAN made most magnetic metals' net moments too large, a few by over half. A weak moment can be several times too large, and even a large one may not be real."], "caution": "Some of these results are doubtful; see the notes after them.", "values": {"magnetic_order": "ferromagnetic", "kind_of_order_is_decided_in_this_method": true, "net_moment_μB_per_formula_unit": 5.44, "magnetisation_T": 0.57, "site_moments_μB": {"Fe": 3.4, "Rh1": 0.25, "Rh2": 0.38, "Pd": 0.21}, "spin_polarisation_at_fermi_level_percent": -9, "list_of_orders": [{"order": "parallel spins", "energy_meV_per_magnetic_atom": 0}, {"order": "spins opposed in none of the Fe–Fe pairs at 3.81 Å and all at 8.14 Å", "energy_meV_per_magnetic_atom": 1.8}, {"order": "spins opposed in 1/4 of the Fe–Fe pairs at 3.81 Å and 1/4 at 8.14 Å", "energy_meV_per_magnetic_atom": 8.4}, {"order": "spins opposed in half of the Fe–Fe pairs at 3.81 Å and half at 8.14 Å", "energy_meV_per_magnetic_atom": 34}, {"order": "spins opposed in all of the Fe–Fe pairs at 3.81 Å and half at 8.14 Å", "energy_meV_per_magnetic_atom": 119}]}, "structure": {"cell": {"a": 3.808, "c": 15.355}, "sites": [["Fe", "2a", 0, 0, 0], ["Rh", "2b", 0, 0, 0.5], ["Rh", "8g", 0, 0.5, 0.1199], ["Pd", "4e", 0, 0, 0.2517]], "relaxed_in": "r²SCAN", "starting_structure": "a calculated one from the Alexandria database"}, "ground_state": {"method": "r²SCAN", "program": "dft", "energy_above_hull_meV_per_atom": 61}, "notes_on_the_results": {"notes": ["By their coarse meshes of k-points, the list's energies can be several meV off.", "The polarisation is averaged over about 0.1 eV, and is negative since it favours the minority spin.", "This is the lowest state found from seven collinear starts. The list's distances and energies, per Fe, are from rougher runs with fewer k-points, on the structure relaxed from parallel spins. With the two compared states relaxed and with the full k-points, the best other state lies 4.6 meV per Fe higher. The list leaves out the state without moments, which lies at +1478."]}}